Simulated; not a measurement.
{"formula": "TaRuSi", "space_group": "Ima2", "property": "relaxed structure and formation energy", "method": {"name": "r²SCAN", "program": "dft", "known_error": "On alloys and other crystals with few anions or none in our tests, it missed measured formation enthalpies by 0.05 eV per atom and volumes by 1.5% on average. Its competing phases and elements may have used one too. Put on one zero, their energies agreed within 0.13 meV per atom in nine of ten, but about one magnetic run in fifty ended in another state."}, "notes": ["A learned potential took the relaxation's first steps, and DFT finished it. No distortion of lower symmetry was looked for, except any that an order of spins or orbitals brings, so the crystal may be unstable against one.", "The values with spin–orbit coupling rest on a further run, with no atom moved. All the others leave it out.", "The hull is built from a list of measured and predicted phases of these elements, in the same method. Most of those were relaxed by a learned potential and then loosely by DFT, which in a few left the potential's cell as it was.", "In our tests the cohesive energies of 22 transition metals missed by 0.4 eV per atom on average, and a compound carries its elements' errors in proportion.", "The states at the Fermi level are averaged over about 0.1 eV.", "A label such as Ta1 counts that element's sites, in the structure's order.", "The formation energy is relative to bcc Ta, hcp Ru and diamond Si.", "A real form can lie above another if it is made at high pressure or temperature. DFT can also misrank two forms, as r²SCAN puts rutile above anatase, and hcp Co above bcc."], "values": {"formation_energy_eV_per_atom": -0.681, "energy_above_hull_meV_per_atom": 28, "cohesive_energy_eV_per_atom": 6.99, "band_gap_eV": 0.0, "states_at_fermi_level_per_eV_per_atom": 0.58, "unenhanced_sommerfeld_coefficient_mJ_per_K2_per_mol_of_atoms": 1.38, "density_g_per_cm3": 11.82, "volume_Å3_per_atom": 14.52, "magnetic_order": "none", "formation_energy_with_spin_orbit_eV_per_atom": -0.681, "band_gap_with_spin_orbit_eV": 0.0, "states_at_fermi_level_with_spin_orbit_per_eV_per_atom": 0.58, "dimensions_of_bonding": 3, "is_polar": true, "nearest_neighbours_Å": {"Ru–Si": 2.44, "Ta–Si": 2.56}, "neighbours": {"Ta1": "5 Si (2 at 2.64, 2 at 2.66 and 1 at 2.71 Å), 6 Ru (2 at 2.81, 2 at 2.84 and 2 at 3.12 Å) and 3 Ta (1 at 3.24, 1 at 3.27 and 1 at 3.37 Å)", "Ta2": "5 Si (1 at 2.56, 2 at 2.64 and 2 at 2.65 Å), 6 Ru (2 at 2.88, 2 at 3.05 and 2 at 3.20 Å) and 4 Ta (1 at 3.24, 2 at 3.31 and 1 at 3.37 Å) [1 more Si at 3.33 Å]", "Ta3": "5 Si (2 at 2.64, 2 at 2.70 and 1 at 2.84 Å), 6 Ru (4 at 2.77 and 2 at 2.85 Å) and 4 Ta (1 at 3.27, 2 at 3.45 and 1 at 3.49 Å)", "Ru1": "4 Si (2 at 2.46 and 2 at 2.48 Å), 2 Ru at 2.78 Å and 6 Ta (2 at 2.81, 2 at 2.85 and 2 at 3.05 Å)", "Ru2": "4 Si at 2.44 to 2.48 Å, 6 Ta at 2.77 to 3.20 Å and 3 Ru (1 at 2.78, 1 at 2.81 and 1 at 3.15 Å)", "Si1": "6 Ru (2 at 2.44, 2 at 2.45 and 2 at 2.46 Å) and 3 Ta (1 at 2.56, 1 at 2.71 and 1 at 2.84 Å)", "Si2": "3 Ru (1 at 2.47 and 2 at 2.48 Å) and 6 Ta at 2.64 to 2.70 Å"}, "shortest_distances_of_other_pairs_Å": {"Si–Si": 3.58}, "lowest_mixture_of_other_formulas": [{"formula": "Ta2Ru3Si2", "space_group": "R3m", "share_of_atoms": 0.636, "formation_energy_eV_per_atom": -0.619, "structure_is_from": "OQMD"}, {"formula": "Ta5Si3", "space_group": "I4/mcm", "share_of_atoms": 0.242, "formation_energy_eV_per_atom": -0.669, "structure_is_from": "the Materials Project"}, {"formula": "RuSi", "space_group": "P2_13", "share_of_atoms": 0.121, "formation_energy_eV_per_atom": -0.66, "structure_is_from": "the Materials Project"}], "energy_above_that_mixture_meV_per_atom": -45}, "measured": ["The measured Debye temperature is 296 K, by low-temperature heat capacity, on a polycrystal (Sajilesh and Singh, arXiv:2012.12596, 2020).", "The measured electron–phonon coupling is 0.58, by McMillan's formula from the critical temperature, on a polycrystal (Sajilesh and Singh, arXiv:2012.12596, 2020).", "The measured superconducting critical temperature is 3.91 K, by magnetic susceptibility, on a polycrystal (Sajilesh and Singh, arXiv:2012.12596, 2020).", "The measured Sommerfeld coefficient is 7.85 mJ/K² per mole of formula units, at low temperatures, from the heat capacity, on a polycrystal (Sajilesh and Singh, arXiv:2012.12596, 2020).", "Measured: Sommerfeld coefficient 2.62 mJ/(K² mol of atoms) (at low temperatures, from the heat capacity, on a polycrystal).", "Measured: band gap 0 eV (oI36, a metal, no gap)."], "structure": {"cell": {"a": 7.257, "b": 11.135, "c": 6.468}, "sites": [["Ta", "4b", 0.25, 0.0009, 0], ["Ta", "4b", 0.25, 0.2192, 0.3613], ["Ta", "4b", 0.25, 0.6963, 0.8755], ["Ru", "4a", 0, 0, 0.3326], ["Ru", "8c", 0.0331, 0.6242, 0.2044], ["Si", "4b", 0.25, 0.0286, 0.5838], ["Si", "8c", 0.0034, 0.6669, 0.5798]], "relaxed_in": "r²SCAN", "before_relaxation": {"source": "a calculated one from the Materials Project", "space_group": "Ima2", "cell": {"a": 7.267, "b": 11.141, "c": 6.472}, "sites": [["Ta", "4b", 0.25, 0.001, 0], ["Ta", "4b", 0.25, 0.2192, 0.3612], ["Ta", "4b", 0.25, 0.6962, 0.8754], ["Ru", "4a", 0, 0, 0.3328], ["Ru", "8c", 0.033, 0.6242, 0.2044], ["Si", "4b", 0.25, 0.0286, 0.5837], ["Si", "8c", 0.0035, 0.6668, 0.5798]]}}, "notes_on_the_results": {"notes": ["The crystal lies 28 meV per atom above another structure of this formula, one built by analogy with a form of TaFeSi, in space group Pnma. That structure has a formation energy of −0.709 eV per atom and 14.6 Å³ per atom, and is listed with 12 atoms in its primitive cell. On its own mesh of k-points, that structure's gap is zero in r²SCAN.", "The relaxed crystal is itself among the listed phases, one from the Materials Project, and the Materials Project or the COD lists a sample in its space group.", "No lower state came from starting with parallel or opposed spins."]}, "run_times": {"relaxation_and_ground_state": ["r²SCAN single point, 10 runs: from 15 s (18 atoms, 128 k-points, light settings) to 9.1 min (36 atoms, 64 k-points, spin-polarised, light settings) on 4 vCPUs, summing to 17 min.", "r²SCAN single point (36 atoms, 64 k-points, spin-polarised, light settings): 34 s on 16 vCPUs (AMD EPYC).", "r²SCAN relaxation (18 atoms, 144 k-points, 10 steps): 94 s on 4 vCPUs (Intel Xeon Platinum 8375C).", "r²SCAN single point with band energies (18 atoms, 180 k-points, bands at 152 k-points): 72 s on 4 vCPUs (Intel Xeon 6975P-C).", "r²SCAN single point with density of states (18 atoms, 75 k-points, 600-point k-mesh for the density of states): 47 s on 4 vCPUs (Intel Xeon 6975P-C).", "r²SCAN+SOC single point with density of states (18 atoms, 75 k-points, 600-point k-mesh for the density of states): 5 s on one H100 GPU.", "Together these used 92 vCPU-minutes and 5 s of an H100."]}}